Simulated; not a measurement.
{"formula": "MgCd3S4", "space_group": "P-43m", "property": "point defect", "of": {"defect": "Cd on Mg's site"}, "method": {"name": "HSE06 supercell at one k-point, with the atoms held where r²SCAN+rVV10 left them after a search in PBEsol, and corrected for its size", "program": "VASP 6.6.1, with our DFT code for the band gap and the permittivities, and pydefect 0.10.1 for the correction", "known_error": "This sort of defect wasn't checked systematically, but donors' levels deeper than 0.1 eV were 0.3 eV from measured ones on average, and anion vacancies' 0.5 eV."}, "notes": ["Charges from +2 to −2 were calculated, in a supercell of 48 atoms whose images lie 10.0 Å apart. There, at one mean-value k-point, away from Γ, VASP relaxed 16 defect structures with PBEsol, and then, with r²SCAN+rVV10, the best at each charge that the defect held. A relaxation stops, often at its first step in the second functional, once it is predicted to gain under 4 meV more in the first or 8 meV in the second, and that gain is counted. One that runs out of steps may have up to 50 meV left. The size correction (after Kumagai and Oba) uses a static permittivity of 8.1.", "VASP then ran HSE06 on one of the defect's structures and on the perfect cell, with the atoms held. Those are the states that were stable in r²SCAN or might become so, and the hybrid hasn't tested any other charge. The valence-band top is the perfect cell's highest level, moved by r²SCAN's step from its k-point to the true top, and the gap of 2.7 eV is HSE06's by our DFT code.", "An electron that might trap itself beside it wasn't sought. Only the nearest neighbours are listed, so longer bonds may be left out.", "The remaining notes are on the crystal's structure and ground state.", "The gap in r²SCAN+rVV10 is typically 20 to 30% too narrow, by our tests."], "caution": "Some of these results are doubtful; see the notes after them.", "structure": {"cell": {"a": 5.798}, "sites": [["Mg", "1a", 0, 0, 0], ["Cd", "3c", 0, 0.5, 0.5], ["S", "4e", 0.2435, 0.2435, 0.2435]], "relaxed_in": "r²SCAN+rVV10", "starting_structure": "a calculated one from the Alexandria database"}, "values": {"host_band_gap_eV": 2.7, "stable_charges": [0], "transition_levels": []}, "ground_state": {"method": "r²SCAN+rVV10", "program": "our DFT code", "energy_above_hull_meV_per_atom": 17, "magnetic_order": "none"}, "notes_on_the_results": {"notes": ["The defect is neutral at every Fermi level, with no level found in the gap. No positive state was found to be stable in the gap. No negative state was found to be stable in the gap.", "Counting from the valence-band top, the study from r²SCAN+rVV10's energies, in the same gap, has no level in the gap.", "At a charge of 0, it has 4 S at 2.54 Å, where Mg had 4 S at 2.45 Å.", "HSE06 often makes so wide a gap too narrow, by a few tenths of an eV or, in the widest, by over 2 eV, so levels may lie further from one edge or both than is given, and one just inside the true gap may be missed."]}, "run_times": {"this_property": ["Our DFT code, r²SCAN single point, 2 runs (8 atoms): 6 s (54 k-points) and 8 s (256 k-points) on 4 vCPUs (AMD EPYC).", "Our DFT code, r²SCAN single point with band energies, 3 runs (8 atoms): from 7 s (54 k-points, bands at 2 k-points) to 9 s (54 k-points, bands at 19 k-points) on 4 vCPUs (AMD EPYC), summing to 24 s.", "Our DFT code, HSE06 single point (8 atoms, 54 k-points): 14 s on 16 vCPUs (AMD EPYC).", "Our DFT code, r²SCAN DFPT Γ-point phonons, permittivity and Born charges with their ground state (8 atoms, 5×5×5 k-mesh, further k-points of its own for the field's response): 25 s on 16 vCPUs (AMD EPYC).", "pydefect, finite-size charge corrections, 16 runs: 2 to 3 s each on 4 vCPUs (AMD EPYC), summing to 40 s.", "Its runs, timed or not, include those on the perfect crystal, and the semilocal search for the defect's structures."]}}